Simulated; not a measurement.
{"material": "amorphous SiO₂/largely crystalline HfO₂ with an oxide layer of 75% Ac and 25% Y", "family": "dipole layers between amorphous silica and largely crystalline hafnia", "design": {"dopant": "Y", "codopant": "Ac", "share": 75}, "added_cations_1e14_per_cm2": {"Ac": 5.44, "Y": 1.81}, "method": "Learned potentials made this structure. NEP89 quenched the two films, and PET-MAD relaxed them, and then, with every mass set to 25 u, melted the middle of the stack at 5000 K, held it at 3200 K for 4.5 ps, cooled it to 1400 K in 9 ps and then to 100 K, and relaxed it. r²SCAN at 500 eV (PAW, Γ point, dipole correction) then relaxed it for up to 12 steps, towards 0.12 eV/Å. Atoms tagged 0 stayed where the potentials put them, and those tagged 2 moved as one body. The undoped stacks' and crystalline oxides' values were calculated beforehand in the DFT code, with the same PAW files. A threshold shift is the vacuum step of a blank, which is the same stack with a layer of HfO₂, less this stack's.", "check_against_measurements": "This method missed its check: for six elements, differences between mean shifts were 0.32 V off, where 0.25 was allowed and predicting no change gives 0.44. That supports a large change's direction, and not its size. The other quantities are unchecked. No measured shift was compared for Ac. Measured with Y alone, in other stacks: −0.14 V for 0.1 nm of its oxide, and −0.22 V for 0.7 nm (Zheng et al., IEEE Transactions on Electron Devices, 2022).", "limits": "There is no silicon channel, gate metal or fixed charge, and the layer was put at the interface by hand. The potentials have no explicit long-range electrostatics. PET-MAD's energies favour large dipoles more than r²SCAN's do, so it probably exaggerates differences between layers. The slab's free faces can set its gap. The melt's height is fixed by an assumed volume for each oxide, which the added thickness mostly repeats.", "note": "This is one small glass. Its step scatters from glass to glass by 0.6 to 1.2 V, depending on the layer, so only the mean of many is a prediction. A state's shares are as the DFT code divides it among the atoms, and another division would give other shares.", "zero_of_the_shifts": "The blank only adds HfO₂ to HfO₂, which should shift nothing, yet its vacuum step lies 0.26 ± 0.05 V from that of the stack with no layer, for an unknown cause. So the zero of these shifts is unsure by about that much, and those from the blank were mostly more negative than the measured ones.", "threshold_shift_of_all_cells_V": {"mean": -0.555, "standard_error": 0.07, "cells": 128, "mean_from_the_stack_with_no_layer": -0.291}, "r2SCAN": {"vacuum_step_hafnia_less_silica_eV": -1.337, "slab_gap_eV": 4.385, "highest_filled_state_shares": {"Si": 0.0, "O": 0.94, "Hf": 0.04, "Ac": 0.03, "Y": 0.0}, "lowest_empty_state_shares": {"Si": 0.0, "O": 0.43, "Hf": 0.55, "Ac": 0.01, "Y": 0.01}, "threshold_shift_V": -0.685, "largest_force_left_eV_per_angstrom": 0.067, "dopants": {"Ac": {"effective_coordination_number": 5.37, "oxygen_bond_angstrom": 2.546, "share_of_its_oxygens_on_Si": 0.52, "share_of_its_oxygens_on_Hf": 0.52}, "Y": {"effective_coordination_number": 4.44, "oxygen_bond_angstrom": 2.208, "share_of_its_oxygens_on_Si": 0.75, "share_of_its_oxygens_on_Hf": 0.12}}, "Si_O_Si_bridges": 39, "oxygens_on_one_Si": 18, "O_O_bonds": 0}, "structure_from_the_learned_potentials": {"cell_angstrom": [10.5, 10.5, 30.0], "elements": "Si O Si O Si O Si Si O O O Si O Si O O O Si O O O O Si O Si O O O O Si O O O O O O Si Si Si Si Si O O O O O Si O O O O O O O O O Si O O O Si Si O O O Si O Si O O Si Si O O Hf Hf O O Hf O Hf O O O O Hf Hf O Hf O Hf O O Hf O O O O O Hf O Hf O O O O Hf O O O O Hf O O Hf O O Hf Hf O O Hf O Hf Hf O Hf O O O Hf O O O Hf O O O O O O Hf Hf O Ac Ac Y O O O Y Ac O O O O Ac O O O Ac O O Ac", "tags": "01010000111111011111110110011001001011101000011110000010000101001101001012122112212112211222111221112121111122121111221112221212122122122212122211111111111111111111", "positions_angstrom": [[3.743, 9.258, 7.356], [5.345, 3.252, 11.107], [0.996, 9.025, 6.514], [3.451, 1.427, 10.674], [5.669, 6.847, 7.522], [3.729, 0.395, 7.569], [1.188, 6.043, 6.195], [9.689, 3.949, 5.963], [1.366, 7.721, 13.351], [6.651, 4.619, 12.964], [6.22, 10.243, 13.47], [8.71, 0.978, 9.411], [2.179, 5.74, 14.66], [1.45, 3.893, 10.888], [6.398, 7.084, 8.947], [7.272, 5.029, 10.47], [6.012, 9.921, 16.009], [5.85, 2.924, 16.164], [0.31, 4.532, 9.947], [9.143, 9.895, 9.693], [0.508, 1.921, 14.063], [1.1, 2.36, 11.268], [3.985, 4.706, 6.316], [4.916, 5.831, 11.132], [1.468, 0.64, 14.08], [5.349, 4.508, 5.39], [6.988, 3.467, 7.224], [8.77, 1.728, 10.815], [2.013, 0.247, 12.6], [10.188, 5.199, 8.629], [9.614, 4.097, 7.591], [2.635, 0.858, 15.141], [8.946, 6.193, 8.914], [3.477, 3.138, 6.555], [1.543, 4.827, 12.189], [4.702, 2.614, 8.636], [6.671, 0.398, 14.878], [0.012, 8.492, 13.94], [4.144, 2.803, 10.133], [4.295, 1.884, 7.252], [6.008, 4.716, 11.479], [2.595, 9.152, 6.206], [4.532, 5.652, 7.566], [8.241, 4.316, 5.258], [0.747, 9.041, 8.125], [2.906, 3.927, 10.126], [2.754, 7.181, 14.166], [0.209, 8.042, 10.476], [3.311, 8.109, 15.361], [8.18, 1.117, 6.22], [0.695, 7.567, 5.848], [9.844, 1.242, 8.229], [0.072, 10.287, 6.026], [0.232, 5.026, 5.377], [1.253, 10.454, 10.186], [2.716, 5.594, 5.791], [6.854, 4.629, 6.073], [5.634, 1.477, 6.439], [7.288, 1.22, 8.631], [6.796, 4.268, 16.212], [9.772, 1.103, 6.578], [9.452, 7.757, 11.517], [5.046, 8.304, 7.019], [3.22, 8.6, 8.749], [9.703, 6.341, 12.219], [7.618, 6.452, 9.799], [6.85, 6.189, 6.582], [0.189, 9.42, 9.555], [0.929, 5.877, 7.806], [10.278, 2.436, 5.779], [1.976, 0.985, 11.16], [7.044, 1.832, 7.134], [0.591, 9.82, 14.674], [3.079, 3.107, 22.729], [5.464, 1.212, 19.157], [1.83, 6.598, 24.316], [5.934, 4.853, 24.74], [9.348, 6.646, 18.988], [2.834, 10.103, 20.662], [0.684, 4.849, 24.742], [1.831, 3.101, 24.316], [4.29, 1.239, 21.047], [8.329, 3.1, 22.73], [6.756, 9.992, 18.912], [1.745, 1.349, 20.781], [9.742, 8.349, 23.211], [7.081, 3.101, 24.316], [6.219, 1.996, 14.867], [0.061, 4.86, 18.891], [0.686, 8.349, 24.736], [4.493, 8.353, 23.211], [5.608, 10.102, 22.926], [3.884, 4.894, 20.976], [3.036, 2.994, 20.624], [9.846, 7.293, 14.799], [0.686, 1.351, 24.739], [8.328, 6.604, 22.729], [9.455, 1.349, 21.09], [0.427, 4.686, 17.034], [5.533, 8.435, 19.45], [3.127, 4.854, 24.688], [8.054, 6.596, 20.515], [0.356, 6.597, 22.926], [1.465, 3.558, 19.555], [4.266, 8.401, 21.089], [1.749, 8.351, 20.946], [8.122, 10.161, 20.575], [7.024, 4.764, 20.182], [0.359, 3.101, 22.925], [3.077, 10.1, 22.728], [4.139, 10.071, 18.963], [9.743, 4.849, 23.213], [4.106, 6.991, 18.931], [4.293, 2.9, 19.086], [0.316, 1.377, 19.307], [9.416, 10.207, 19.051], [8.378, 1.354, 24.687], [1.83, 10.099, 24.313], [0.279, 8.23, 19.438], [6.946, 8.348, 20.894], [6.797, 7.086, 18.643], [9.744, 1.352, 23.212], [5.935, 1.351, 24.741], [7.079, 6.602, 24.315], [8.26, 3.171, 20.64], [3.128, 8.351, 24.686], [2.969, 6.73, 20.603], [3.127, 1.353, 24.681], [8.295, 0.386, 15.021], [8.375, 4.852, 24.684], [4.493, 4.852, 23.212], [9.47, 4.896, 21.041], [8.378, 8.352, 24.688], [8.327, 10.103, 22.73], [0.363, 5.607, 13.645], [5.607, 3.102, 22.927], [3.078, 6.602, 22.729], [5.936, 8.354, 24.738], [6.206, 2.071, 17.508], [0.354, 10.1, 22.926], [6.979, 1.545, 20.435], [4.495, 1.351, 23.21], [7.081, 10.102, 24.317], [5.607, 6.603, 22.924], [5.423, 5.004, 18.359], [8.312, 8.806, 16.856], [7.672, 5.449, 14.64], [9.54, 4.272, 14.143], [9.44, 8.368, 21.009], [3.86, 7.362, 13.005], [5.369, 8.476, 14.353], [2.219, 9.718, 16.932], [1.426, 9.994, 19.193], [1.376, 6.385, 19.43], [0.213, 8.478, 17.414], [4.347, 3.509, 16.274], [1.943, 3.214, 16.046], [9.584, 8.931, 12.671], [9.42, 3.026, 19.024], [7.984, 7.637, 10.864], [3.134, 7.067, 10.522], [1.178, 1.508, 17.519], [6.945, 7.35, 15.258], [8.782, 2.087, 13.125]]}, "structure_after_r2SCAN": {"cell_angstrom": [10.5, 10.5, 30.0], "elements": "Si O Si O Si O Si Si O O O Si O Si O O O Si O O O O Si O Si O O O O Si O O O O O O Si Si Si Si Si O O O O O Si O O O O O O O O O Si O O O Si Si O O O Si O Si O O Si Si O O Hf Hf O O Hf O Hf O O O O Hf Hf O Hf O Hf O O Hf O O O O O Hf O Hf O O O O Hf O O O O Hf O O Hf O O Hf Hf O O Hf O Hf Hf O Hf O O O Hf O O O Hf O O O O O O Hf Hf O Ac Ac Y O O O Y Ac O O O O Ac O O O Ac O O Ac", "tags": "01010000111111011111110110011001001011101000011110000010000101001101001012122112212112211222111221112121111122121111221112221212122122122212122211111111111111111111", "positions_angstrom": [[3.743, 9.258, 7.356], [5.357, 3.273, 11.105], [0.996, 9.025, 6.514], [3.447, 1.455, 10.685], [5.669, 6.847, 7.522], [3.729, 0.395, 7.569], [1.188, 6.043, 6.195], [9.689, 3.949, 5.963], [1.341, 7.849, 13.33], [6.795, 4.552, 12.954], [6.212, 10.532, 13.532], [8.711, 1.0, 9.422], [2.164, 5.883, 14.646], [1.473, 3.951, 10.887], [6.398, 7.084, 8.947], [7.274, 5.034, 10.449], [5.752, 10.154, 16.053], [5.792, 3.241, 16.173], [0.322, 4.56, 9.942], [9.155, 9.922, 9.698], [0.324, 2.012, 13.996], [1.103, 2.427, 11.24], [3.985, 4.706, 6.316], [4.984, 5.864, 11.265], [1.326, 0.778, 14.066], [5.349, 4.508, 5.39], [6.988, 3.467, 7.224], [8.751, 1.775, 10.805], [1.953, 0.344, 12.621], [10.188, 5.199, 8.629], [9.614, 4.097, 7.591], [2.497, 1.068, 15.115], [8.946, 6.193, 8.914], [3.477, 3.138, 6.555], [1.562, 4.928, 12.155], [4.702, 2.614, 8.636], [6.547, 0.617, 15.007], [-0.028, 8.592, 13.916], [4.152, 2.824, 10.141], [4.295, 1.884, 7.252], [6.057, 4.712, 11.513], [2.595, 9.152, 6.206], [4.532, 5.652, 7.566], [8.241, 4.316, 5.258], [0.747, 9.041, 8.125], [2.935, 3.972, 10.126], [2.722, 7.338, 14.18], [0.215, 8.075, 10.467], [3.248, 8.276, 15.375], [8.18, 1.117, 6.22], [0.695, 7.567, 5.848], [9.844, 1.242, 8.229], [0.072, 10.287, 6.026], [0.232, 5.026, 5.377], [1.259, 10.504, 10.172], [2.716, 5.594, 5.791], [6.854, 4.629, 6.073], [5.634, 1.477, 6.439], [7.288, 1.22, 8.631], [6.705, 4.605, 16.162], [9.772, 1.103, 6.578], [9.439, 7.818, 11.488], [5.046, 8.304, 7.019], [3.22, 8.6, 8.749], [9.678, 6.401, 12.189], [7.622, 6.461, 9.799], [6.85, 6.189, 6.582], [0.205, 9.453, 9.554], [0.929, 5.877, 7.806], [10.278, 2.436, 5.779], [1.953, 1.044, 11.165], [7.044, 1.832, 7.134], [0.507, 9.925, 14.666], [2.922, 3.478, 22.729], [5.348, 1.588, 19.176], [1.674, 6.97, 24.316], [5.777, 5.225, 24.74], [9.222, 6.996, 18.984], [2.709, 10.467, 20.654], [0.527, 5.221, 24.742], [1.674, 3.473, 24.316], [4.156, 1.613, 21.057], [8.172, 3.472, 22.73], [6.623, 10.364, 18.955], [1.619, 1.708, 20.762], [9.585, 8.72, 23.212], [6.924, 3.473, 24.316], [6.195, 2.238, 14.949], [-0.059, 5.198, 18.854], [0.529, 8.721, 24.736], [4.336, 8.725, 23.211], [5.451, 10.474, 22.926], [3.742, 5.256, 20.978], [2.894, 3.362, 20.607], [9.8, 7.384, 14.753], [0.529, 1.723, 24.739], [8.171, 6.976, 22.729], [9.327, 1.707, 21.09], [0.346, 5.018, 17.026], [5.418, 8.794, 19.459], [2.97, 5.226, 24.688], [7.91, 6.932, 20.491], [0.2, 6.969, 22.926], [1.334, 3.894, 19.526], [4.146, 8.769, 21.094], [1.634, 8.706, 20.962], [7.998, 10.523, 20.569], [6.89, 5.104, 20.16], [0.202, 3.473, 22.925], [2.92, 10.472, 22.728], [4.014, 10.449, 18.966], [9.586, 5.221, 23.213], [3.955, 7.38, 18.923], [4.137, 3.246, 19.072], [0.188, 1.705, 19.28], [9.287, 10.535, 19.052], [8.221, 1.726, 24.687], [1.672, 10.471, 24.313], [0.169, 8.563, 19.468], [6.812, 8.695, 20.91], [6.663, 7.418, 18.681], [9.586, 1.723, 23.212], [5.778, 1.723, 24.741], [6.922, 6.974, 24.315], [8.135, 3.536, 20.63], [2.971, 8.723, 24.686], [2.847, 7.092, 20.6], [2.97, 1.725, 24.681], [8.153, 0.518, 15.252], [8.218, 5.224, 24.684], [4.336, 5.224, 23.212], [9.318, 5.256, 21.058], [8.221, 8.724, 24.688], [8.17, 10.474, 22.73], [0.354, 5.719, 13.616], [5.45, 3.473, 22.927], [2.921, 6.973, 22.729], [5.779, 8.726, 24.738], [6.144, 2.476, 17.574], [0.198, 10.472, 22.926], [6.849, 1.919, 20.46], [4.338, 1.723, 23.21], [6.924, 10.473, 24.317], [5.45, 6.975, 22.924], [5.263, 5.354, 18.304], [8.27, 9.066, 16.87], [7.696, 5.704, 14.594], [9.539, 4.438, 14.197], [9.31, 8.732, 21.022], [3.837, 7.521, 13.025], [5.302, 8.732, 14.328], [2.212, 9.986, 16.959], [1.299, 10.328, 19.214], [1.234, 6.701, 19.5], [0.162, 8.766, 17.448], [4.266, 3.765, 16.245], [1.811, 3.439, 15.998], [9.546, 8.997, 12.633], [9.295, 3.38, 19.02], [7.97, 7.674, 10.837], [3.171, 7.058, 10.576], [1.028, 1.774, 17.505], [6.898, 7.605, 15.145], [8.544, 2.256, 13.134]]}, "run_times": ["melt and quench of 2 cells with the learned potential PET-MAD, 64 runs (164 atoms): 2,298 to 8,428 s each on 4 vCPUs (AMD EPYC, Intel Xeon).", "r²SCAN relaxation, 128 runs (164 atoms): 363 to 3,059 s each on 16 vCPUs (AMD EPYC, Intel Xeon).", "HSE06 single point, 4 runs (164 atoms): 1,008 to 1,417 s each on 16 vCPUs (AMD EPYC, Intel Xeon)."]}